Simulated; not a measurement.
{"material": "amorphous SiO₂/largely crystalline HfO₂ with an oxide layer of 75% P and 25% Zr", "family": "dipole layers between amorphous silica and largely crystalline hafnia", "design": {"dopant": "Zr", "codopant": "P", "share": 75}, "added_cations_1e14_per_cm2": {"P": 5.44, "Zr": 1.81}, "method": "Learned potentials made this structure. NEP89 quenched the two films, and PET-MAD relaxed them, and then, with every mass set to 25 u, melted the middle of the stack at 5000 K, held it at 3200 K for 4.5 ps, cooled it to 1400 K in 9 ps and then to 100 K, and relaxed it. r²SCAN at 500 eV (PAW, Γ point, dipole correction) then relaxed it for up to 12 steps, towards 0.12 eV/Å. Atoms tagged 0 stayed where the potentials put them, and those tagged 2 moved as one body. The undoped stacks' and crystalline oxides' values were calculated beforehand in the DFT code, with the same PAW files. A threshold shift is the vacuum step of a blank, which is the same stack with a layer of HfO₂, less this stack's. In trials with P alone, no chain of bonds joined the silica to the hafnia in 3 of 16 cells. The shift of such a cell is that of two separate faces with the oxide between them, and not of a bonded gate stack.", "check_against_measurements": "This method missed its check: for six elements, differences between mean shifts were 0.32 V off, where 0.25 was allowed and predicting no change gives 0.44. That supports a large change's direction, and not its size. The other quantities are unchecked. No measured shift was compared for P. No measured shift was compared for Zr.", "limits": "There is no silicon channel, gate metal or fixed charge, and the layer was put at the interface by hand. The potentials have no explicit long-range electrostatics. PET-MAD's energies favour large dipoles more than r²SCAN's do, so it probably exaggerates differences between layers. The slab's free faces can set its gap. The melt's height is fixed by an assumed volume for each oxide, which the added thickness mostly repeats.", "note": "This is one small glass. Its step scatters from glass to glass by 0.6 to 1.2 V, depending on the layer, so only the mean of many is a prediction. A state's shares are as the DFT code divides it among the atoms, and another division would give other shares.", "zero_of_the_shifts": "The blank only adds HfO₂ to HfO₂, which should shift nothing, yet its vacuum step lies 0.26 ± 0.05 V from that of the stack with no layer, for an unknown cause. So the zero of these shifts is unsure by about that much, and those from the blank were mostly more negative than the measured ones.", "threshold_shift_of_all_cells_V": {"mean": -0.471, "standard_error": 0.108, "cells": 128, "mean_from_the_stack_with_no_layer": -0.206}, "r2SCAN": {"vacuum_step_hafnia_less_silica_eV": -1.637, "slab_gap_eV": 4.06, "highest_filled_state_shares": {"O": 0.94, "Si": 0.0, "Hf": 0.01, "P": 0.04, "Zr": 0.0}, "lowest_empty_state_shares": {"O": 0.4, "Si": 0.0, "Hf": 0.59, "P": 0.0, "Zr": 0.01}, "threshold_shift_V": -0.291, "largest_force_left_eV_per_angstrom": 0.104, "dopants": {"P": {"effective_coordination_number": 3.87, "oxygen_bond_angstrom": 1.535, "share_of_its_oxygens_on_Si": 0.05, "share_of_its_oxygens_on_Hf": 0.45}, "Zr": {"effective_coordination_number": 4.99, "oxygen_bond_angstrom": 2.072, "share_of_its_oxygens_on_Si": 0.1, "share_of_its_oxygens_on_Hf": 0.4}}, "Si_O_Si_bridges": 47, "oxygens_on_one_Si": 2, "O_O_bonds": 0}, "structure_from_the_learned_potentials": {"cell_angstrom": [10.5, 10.5, 30.0], "elements": "O O O O Si O O Si Si Si O O Si O O O O Si Si O O O O O Si Si O Si O O O O O Si Si Si O Si Si Si Si O O O O O O Si O O O O O O O O O O Si Si Si O O Si O O Si O O O Si O O O O O Hf O O Hf O O O O Hf O O O O O O O Hf O Hf O Hf O O Hf O O Hf Hf Hf Hf O Hf Hf O O Hf O O Hf O O O O O O Hf Hf O Hf O O O O O Hf Hf Hf O O Hf O Hf O O Hf O O O O P O O P O O O O Zr O P P O O O O Zr O O O P O O P O O", "tags": "101101000001100010010001011001010111111110001101100101011110111010010001211112222122122111112211122211121112211212122121211121121212222212211222111111111111111111111111111", "positions_angstrom": [[1.873, 6.598, 10.413], [8.428, 9.501, 7.376], [1.221, 2.431, 9.63], [0.439, 6.363, 12.586], [6.46, 1.243, 5.9], [8.408, 7.376, 11.822], [7.334, 5.438, 5.617], [0.918, 10.482, 6.414], [5.293, 10.36, 8.145], [8.407, 6.592, 6.075], [3.147, 2.494, 5.983], [8.597, 4.986, 12.656], [7.103, 8.079, 11.142], [2.041, 4.934, 5.953], [6.105, 4.55, 7.867], [6.341, 0.931, 7.492], [5.168, 10.307, 9.736], [0.314, 2.493, 8.227], [7.405, 8.448, 8.072], [1.948, 9.593, 9.958], [0.814, 1.424, 7.137], [8.409, 8.034, 5.245], [5.873, 8.886, 7.683], [4.604, 5.078, 10.198], [0.693, 5.272, 6.821], [5.301, 10.312, 11.357], [5.514, 1.364, 11.784], [3.574, 0.929, 6.028], [9.287, 2.164, 8.62], [5.328, 2.686, 9.512], [3.861, 0.274, 7.504], [3.868, 9.837, 11.904], [2.281, 0.068, 5.516], [0.54, 9.395, 9.173], [1.887, 6.923, 11.996], [9.467, 6.107, 11.866], [5.794, 5.264, 12.645], [0.542, 6.523, 9.513], [9.072, 1.277, 9.96], [7.116, 4.328, 12.672], [2.304, 9.813, 11.524], [7.872, 6.982, 7.568], [10.147, 10.115, 5.466], [5.003, 0.852, 5.23], [6.549, 9.42, 11.882], [10.36, 7.977, 9.47], [0.218, 3.897, 7.486], [6.346, 2.203, 10.675], [1.623, 0.752, 11.872], [9.927, 5.966, 6.05], [1.153, 6.205, 8.049], [5.732, 7.208, 11.032], [7.592, 0.254, 5.24], [1.768, 8.514, 12.338], [3.555, 4.084, 7.994], [7.493, 1.168, 10.16], [3.408, 6.352, 12.327], [7.08, 3.475, 11.301], [0.912, 2.116, 11.236], [6.264, 4.364, 6.235], [4.823, 5.97, 11.548], [9.919, 10.425, 9.698], [9.907, 5.65, 10.325], [4.898, 4.13, 8.907], [9.79, 1.955, 11.256], [6.743, 2.852, 5.785], [3.355, 4.049, 6.368], [1.383, 3.175, 12.363], [0.94, 9.397, 7.618], [4.732, 4.597, 5.68], [8.635, 9.6, 5.767], [7.554, 8.499, 9.658], [4.557, 9.593, 22.954], [0.723, 5.452, 18.796], [2.911, 5.464, 16.885], [5.906, 0.742, 20.892], [9.59, 4.3, 19.54], [7.326, 0.847, 24.714], [2.028, 9.592, 22.748], [0.786, 2.594, 24.337], [7.325, 7.849, 24.726], [4.254, 7.66, 17.24], [7.325, 4.342, 24.72], [4.882, 4.348, 24.763], [4.596, 0.652, 19.243], [4.882, 7.842, 24.765], [4.561, 2.596, 22.949], [8.644, 9.608, 19.215], [0.7, 0.676, 20.585], [8.325, 4.351, 21.157], [3.112, 4.421, 21.119], [3.262, 9.57, 19.197], [6.03, 2.594, 24.343], [9.804, 9.593, 22.957], [5.085, 4.177, 18.516], [0.769, 9.3, 18.61], [6.957, 2.512, 20.684], [4.884, 0.846, 24.765], [7.277, 6.102, 22.765], [6.029, 9.593, 24.346], [7.012, 4.385, 17.749], [3.228, 7.82, 21.124], [9.648, 0.941, 19.351], [0.78, 6.094, 24.339], [1.958, 2.748, 20.565], [1.872, 9.507, 20.605], [0.659, 7.761, 20.635], [3.442, 7.844, 23.234], [6.025, 6.095, 24.346], [0.563, 4.348, 21.02], [8.452, 0.802, 21.11], [8.69, 7.846, 23.248], [2.981, 3.418, 18.779], [7.275, 9.595, 22.761], [6.936, 6.008, 20.654], [4.559, 6.096, 22.946], [10.138, 4.348, 24.768], [0.488, 2.713, 19.056], [2.079, 7.847, 24.712], [5.818, 9.547, 19.02], [9.806, 6.097, 22.953], [1.816, 5.96, 20.643], [7.138, 9.585, 20.674], [3.227, 1.052, 20.864], [3.445, 4.345, 23.231], [5.977, 7.846, 20.927], [5.89, 4.239, 20.563], [2.032, 2.596, 22.748], [8.461, 7.893, 21.118], [2.079, 4.341, 24.705], [4.586, 7.937, 19.451], [3.447, 0.844, 23.232], [8.693, 4.346, 23.246], [10.139, 0.845, 24.766], [9.808, 2.598, 22.954], [0.784, 9.592, 24.338], [2.785, 6.825, 18.94], [8.696, 0.845, 23.243], [2.079, 0.842, 24.702], [5.681, 2.339, 18.994], [9.568, 7.818, 19.398], [2.029, 6.1, 22.752], [10.136, 7.842, 24.77], [7.281, 2.6, 22.759], [8.448, 2.548, 19.315], [4.536, 2.007, 16.06], [6.812, 3.368, 13.948], [7.914, 2.774, 16.075], [0.656, 8.704, 17.198], [3.514, 2.021, 14.896], [4.712, 3.418, 16.592], [0.865, 9.843, 16.149], [9.868, 7.936, 17.214], [1.662, 2.63, 14.284], [0.191, 1.259, 14.791], [7.245, 2.141, 14.801], [2.994, 6.872, 17.399], [9.698, 0.829, 17.22], [5.879, 1.529, 15.368], [8.513, 6.114, 19.291], [4.228, 0.996, 17.154], [1.391, 3.942, 17.447], [9.495, 4.144, 17.378], [1.8, 7.728, 16.763], [5.458, 6.131, 19.116], [8.102, 4.298, 16.654], [1.242, 4.065, 15.418], [8.009, 1.112, 14.127], [0.359, 0.892, 16.263], [1.479, 1.794, 16.768], [8.059, 5.302, 15.595]]}, "structure_after_r2SCAN": {"cell_angstrom": [10.5, 10.5, 30.0], "elements": "O O O O Si O O Si Si Si O O Si O O O O Si Si O O O O O Si Si O Si O O O O O Si Si Si O Si Si Si Si O O O O O O Si O O O O O O O O O O Si Si Si O O Si O O Si O O O Si O O O O O Hf O O Hf O O O O Hf O O O O O O O Hf O Hf O Hf O O Hf O O Hf Hf Hf Hf O Hf Hf O O Hf O O Hf O O O O O O Hf Hf O Hf O O O O O Hf Hf Hf O O Hf O Hf O O Hf O O O O P O O P O O O O Zr O P P O O O O Zr O O O P O O P O O", "tags": "101101000001100010010001011001010111111110001101100101011110111010010001211112222122122111112211122211121112211212122121211121121212222212211222111111111111111111111111111", "positions_angstrom": [[1.913, 6.626, 10.403], [8.428, 9.501, 7.376], [1.253, 2.416, 9.593], [0.471, 6.373, 12.564], [6.46, 1.243, 5.9], [8.443, 7.383, 11.81], [7.334, 5.438, 5.617], [0.918, 10.482, 6.414], [5.293, 10.36, 8.145], [8.407, 6.592, 6.075], [3.147, 2.494, 5.983], [8.64, 4.962, 12.548], [7.132, 8.087, 11.145], [2.041, 4.934, 5.953], [6.105, 4.55, 7.867], [6.341, 0.931, 7.492], [5.183, 10.314, 9.737], [0.314, 2.493, 8.227], [7.405, 8.448, 8.072], [1.97, 9.617, 9.96], [0.814, 1.424, 7.137], [8.409, 8.034, 5.245], [5.873, 8.886, 7.683], [4.619, 5.077, 10.199], [0.693, 5.272, 6.821], [5.33, 10.324, 11.355], [5.547, 1.381, 11.769], [3.574, 0.929, 6.028], [9.287, 2.164, 8.62], [5.306, 2.669, 9.49], [3.861, 0.274, 7.504], [3.897, 9.854, 11.906], [2.281, 0.068, 5.516], [0.56, 9.408, 9.178], [1.924, 6.932, 11.987], [9.506, 6.12, 11.832], [5.817, 5.226, 12.635], [0.576, 6.54, 9.511], [9.093, 1.283, 9.964], [7.162, 4.323, 12.578], [2.333, 9.83, 11.522], [7.872, 6.982, 7.568], [10.147, 10.115, 5.466], [5.003, 0.852, 5.23], [6.572, 9.427, 11.883], [10.392, 7.99, 9.492], [0.218, 3.897, 7.486], [6.358, 2.205, 10.629], [1.675, 0.786, 11.87], [9.927, 5.966, 6.05], [1.153, 6.205, 8.049], [5.772, 7.197, 11.046], [7.592, 0.254, 5.24], [1.807, 8.525, 12.336], [3.555, 4.084, 7.994], [7.514, 1.161, 10.16], [3.441, 6.35, 12.326], [7.087, 3.512, 11.184], [0.955, 2.129, 11.192], [6.264, 4.364, 6.235], [4.854, 5.965, 11.547], [9.939, 10.433, 9.702], [9.95, 5.653, 10.302], [4.898, 4.13, 8.907], [9.835, 1.971, 11.246], [6.743, 2.852, 5.785], [3.355, 4.049, 6.368], [1.504, 3.246, 12.223], [0.94, 9.397, 7.618], [4.732, 4.597, 5.68], [8.635, 9.6, 5.767], [7.565, 8.506, 9.656], [4.744, 9.826, 22.68], [0.982, 5.618, 18.494], [3.3, 5.607, 16.737], [6.116, 0.982, 20.656], [9.791, 4.521, 19.238], [7.513, 1.079, 24.439], [2.215, 9.824, 22.474], [0.973, 2.826, 24.062], [7.512, 8.082, 24.451], [4.433, 7.928, 16.959], [7.512, 4.575, 24.446], [5.069, 4.58, 24.488], [4.786, 0.901, 19.039], [5.069, 8.074, 24.491], [4.748, 2.828, 22.675], [8.862, 9.83, 18.95], [0.908, 0.834, 20.266], [8.518, 4.581, 20.872], [3.305, 4.65, 20.835], [3.472, 9.813, 18.991], [6.218, 2.826, 24.068], [9.991, 9.825, 22.682], [5.321, 4.4, 18.185], [1.033, 9.334, 18.304], [7.159, 2.757, 20.406], [5.071, 1.078, 24.491], [7.464, 6.335, 22.49], [6.216, 9.826, 24.072], [7.231, 4.58, 17.44], [3.421, 8.017, 20.852], [9.846, 1.172, 19.084], [0.967, 6.326, 24.064], [2.161, 2.963, 20.304], [2.054, 9.666, 20.341], [0.826, 7.947, 20.387], [3.63, 8.076, 22.959], [6.212, 6.327, 24.072], [0.744, 4.574, 20.731], [8.659, 1.039, 20.835], [8.877, 8.078, 22.973], [3.21, 3.54, 18.533], [7.462, 9.828, 22.486], [7.144, 6.247, 20.365], [4.747, 6.328, 22.672], [10.325, 4.58, 24.493], [0.693, 2.909, 18.787], [2.266, 8.079, 24.438], [6.019, 9.796, 18.776], [9.993, 6.33, 22.678], [2.018, 6.175, 20.366], [7.34, 9.816, 20.397], [3.43, 1.309, 20.644], [3.633, 4.577, 22.956], [6.17, 8.073, 20.656], [6.087, 4.482, 20.248], [2.219, 2.829, 22.474], [8.648, 8.107, 20.829], [2.266, 4.573, 24.431], [4.796, 8.177, 19.171], [3.634, 1.076, 22.957], [8.88, 4.578, 22.971], [10.326, 1.078, 24.491], [9.995, 2.83, 22.679], [0.971, 9.824, 24.063], [2.97, 7.09, 18.669], [8.883, 1.078, 22.968], [2.266, 1.074, 24.427], [5.902, 2.563, 18.725], [9.769, 8.043, 19.104], [2.216, 6.333, 22.478], [10.324, 8.074, 24.495], [7.468, 2.832, 22.484], [8.651, 2.778, 19.032], [4.765, 2.065, 15.852], [6.914, 3.283, 13.799], [8.163, 2.852, 15.881], [0.867, 8.787, 16.879], [3.801, 2.031, 14.647], [4.936, 3.501, 16.316], [1.107, 9.956, 15.867], [10.042, 8.091, 16.897], [1.939, 2.699, 14.099], [0.384, 1.405, 14.562], [7.462, 2.125, 14.668], [3.231, 7.061, 17.136], [9.944, 0.935, 16.982], [6.141, 1.502, 15.316], [8.73, 6.332, 18.999], [4.372, 1.123, 16.974], [1.671, 4.103, 17.218], [9.71, 4.338, 17.083], [1.971, 7.757, 16.426], [5.683, 6.372, 18.806], [8.324, 4.414, 16.349], [1.622, 4.195, 15.203], [8.241, 1.09, 14.025], [0.592, 1.004, 16.015], [1.718, 1.902, 16.512], [8.245, 5.344, 15.229]]}, "run_times": ["melt and quench of 2 cells with the learned potential PET-MAD, 64 runs (171 atoms): 2,041 to 5,690 s each on 4 vCPUs (AMD EPYC, Intel Xeon).", "r²SCAN relaxation, 128 runs (171 atoms): 149 to 889 s each on 16 vCPUs (AMD EPYC, Intel Xeon).", "HSE06 single point, 4 runs (171 atoms): 454 to 640 s each on 16 vCPUs (AMD EPYC, Intel Xeon)."]}